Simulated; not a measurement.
{"formula": "PrBO3", "space_group": "Pnma", "property": "point defect", "of": {"defect": "Pr vacancy"}, "method": {"name": "r²SCAN supercell at one k-point, searched from several starting structures in PBEsol, corrected for its size, and set against HSE06's band edges", "program": "VASP 6.6.1, with our DFT code for the band edges and the permittivity, and pydefect 0.10.1 for the correction", "known_error": "This sort of defect wasn't checked systematically, but donors' levels deeper than 0.1 eV were 0.4 eV from measured ones on average, and anion vacancies' 0.6 eV, and localised holes were up to 0.8 eV too deep; formation energies were 0.5 eV off for Schottky and Frenkel pairs, nearly all in halides, and a like calculation of neutral oxygen vacancies was 0.8 eV off."}, "notes": ["Charges from +3 to −3 were calculated, in a supercell of 80 atoms whose images lie 10.1 Å apart. There, at one mean-value k-point, away from Γ, VASP relaxed 49 defect structures with PBEsol, and then, with r²SCAN, the best at each charge that the defect held. A relaxation stops, often at its first step in the second functional, once it is predicted to gain under 4 meV more in the first or 8 meV in the second, and that gain is counted. One that runs out of steps may have up to 50 meV left. The size correction (after Kumagai and Oba) uses a static permittivity of 11.2 to 14.6 by axis.", "Aligned by the mean electrostatic potential, HSE06's valence-band top lies 0.80 eV below r²SCAN's, and its conduction-band bottom 0.31 eV above r²SCAN's, whose gap is 5.24 eV with the supercell's settings. The 4f electrons of Pr are held in the core, so any band edge, level or trapping that they would bring is left out. Unless it is said below, a deep level stays put while those edges move, so its depth changes by that edge's shift.", "The competing phases have Pr only as trivalent, so a real phase with another valence could raise the defect's least cost.", "The remaining notes are on the crystal's structure and ground state.", "Pr is calculated as trivalent, with its 4f electrons held in the core, so their moment and levels are left out. Its PAW file is pslibrary's, regenerated with an added f projector that was set by agreement with VASP.", "Pr's filled 4f level can really lie above the anions' bands, and narrow the gap greatly.", "The gap in r²SCAN is usually too narrow, unless a real 4f level lies inside it."], "caution": "Some of these results are doubtful; see the notes after them.", "values": {"host_band_gap_eV": 6.34, "stable_charges": [1, -2, -3], "further_charges_may_be_stable": true, "transition_levels": [{"charges": "+1/-2", "above_valence_band_eV": null, "below_conduction_band_eV": null}, {"charges": "-2/-3", "above_valence_band_eV": 2.1, "below_conduction_band_eV": 4.25, "kind": "hole localised at the defect"}], "formation_energy_with_fermi_level_at_valence_band_top_eV": {"+3": 6.77, "+1": 5.96, "0": 7.67, "-1": 7.94, "-2": 8.8, "-3": 10.89}, "formation_energy_with_fermi_level_in_mid_gap_eV": 1.38, "growth_for_these_energies": {"favours_the_defect": "most", "chemical_potentials_from_elements_at_0_K_eV": {"Pr": -8.15}, "in_equilibrium_with": ["O₂ gas at 1000 K and 1 bar", "solid Pr₂B₄O₉ (structure by analogy)"]}, "opposite_growth": {"chemical_potentials_from_elements_at_0_K_eV": {"Pr": -1.71}, "in_equilibrium_with": ["solid Pr₂O₃ from the Materials Project", "solid PrB₆ from the Materials Project"], "adds_to_formation_energy_eV": 6.44}, "unpaired_electrons_outside_4f_shells": {"+1": 0, "-2": 1, "-3": 0}, "capture_of_a_carrier": {"charge_before": -2, "captures": "electron", "zero_phonon_line_eV": 4.25, "relaxation_energy_eV": 1.44, "mean_phonon_energy_meV": 78, "huang_rhys_factor": 18.4, "classical_barrier_to_nonradiative_capture_eV": 1.37, "emission_peak_if_radiative_eV": 2.81, "emission_width_at_300_K_eV": 0.83}}, "structure": {"cell": {"a": 5.799, "b": 5.074, "c": 8.178}, "sites": [["Pr", "4c", 0.2428, 0.25, 0.0846], ["B", "4c", 0.0837, 0.25, 0.7384], ["O", "4c", 0.0992, 0.25, 0.5717], ["O", "8d", 0.0878, 0.0167, 0.8234]], "relaxed_in": "r²SCAN", "starting_structure": "a calculated one from the Materials Project"}, "ground_state": {"method": "r²SCAN", "program": "our DFT code", "energy_above_hull_meV_per_atom": 0, "magnetic_order_without_4f_moments": "none"}, "notes_on_the_results": {"notes": ["The level (+1/−2) isn't settled, since if the localised hole comes out too deep, it comes out too near the valence band. The crossing (+1/−3) doesn't depend on that, and lies 1.23 eV above the valence-band top. At the level (−2/−3) the hole is localised on a pair of O that were 2.33 Å apart. Its energy is taken from the orbital that it empties, in the distorted cell with that orbital filled, since r²SCAN would spread it out, and moves with the valence-band top from r²SCAN to HSE06.", "At a charge of −3, its 9 nearest O (at first 2.43 to 2.70 Å away) move about 0.25 Å outwards. At a charge of +1, one O atom nearby moves 2.6 Å, into the empty site, and then has 2 O at 1.46 Å, while one other O atom moves 2.1 Å towards the site. At a charge of −2 the defect has the localised hole. It is shared by two O, which close from 2.33 to 2.17 Å and hold 60% and 28% of its orbital.", "At a charge of −1 it or the atoms near it can rearrange, but the best such structure that was found misses being stable by 0.09 eV where it comes nearest: one O atom nearby moves 1.0 Å, and then has 1 B at 1.36 Å, while 3 other O atoms move 0.7 to 0.9 Å towards the site, and two O have formed a bond of 1.49 Å.", "At a charge of −2 the defect can capture an electron from the conduction-band bottom, which frees 4.25 eV. The atoms then move, by 3.4 amu^½ Å in mass-weighted distance, and give 1.44 eV to phonons, so the emission peaks at 2.81 eV. Of that relaxation, 0.39 eV is the correction for the cell's size, mostly for the ions' polarisation beyond it. The motion and its forces are only those within the cell. By the forces that set off that motion, the phonons' mean energy is 78 meV, and so the Huang–Rhys factor is 18. That makes the band 0.79 eV wide at half its height in the cold, and 0.83 eV at 300 K. The two states' parabolas cross 1.4 eV up, which is the classical barrier to capture without light. Any error in HSE06's gap passes into these energies. Stiff modes rule the phonons' mean energy, so the Huang–Rhys factor is a lower bound. The electron is taken from its band's edge, though by this method it first traps itself in this crystal, by 0.69 eV, which would lower the zero-phonon line by as much. In our tests in GaN, this method's emission peaks were 0.15 to 0.9 eV too low.", "At a charge of +1, 0 and −1 at least one starting structure didn't settle, or rearranged the whole cell, and is left out. At a charge of −1 or above, the vacancy's holes can bond the anions around it in many ways. So further starting structures brought those anions together, or moved one towards the empty site. The most promising new structures, if any, were also relaxed in r²SCAN, and count where it finds them clearly lower. A still lower one isn't ruled out. A real Pr ion may take a hole itself, and turn tetravalent, so a state or level that has holes on other atoms may not be real.", "By this method a hole also traps itself in the perfect crystal, by 0.58 eV, so no more than the rest of its depth binds it to the defect.", "These numbers aren't settled, and are only for information. Counted from the valence-band top, the runs put the level (+1/−2) at 0.95 eV.", "O₂ is taken as no richer than at 1000 K and 1 bar, and all else is at 0 K. With the Fermi level less than 2.71 eV below the conduction-band bottom its energy is below zero, so it would form until it had pushed the Fermi level back.", "The size correction reaches 2.2 eV, so the energy at a charge of −3 is less sure. Only the nearest neighbours are listed, so longer bonds may be left out. HSE06 often makes so wide a gap too narrow, by a few tenths of an eV or, in the widest, by over 2 eV, so levels may lie further from one edge or both than is given, and one just inside the true gap may be missed. The edges' error also passes into the formation energies of charged states, and of those with a shallow or localised carrier.", "The remaining notes are on the crystal's structure and ground state.", "Only estimates put some other structures of this formula higher, so one may still be lower. They rest on stored DFT results in VASP's r²SCAN, shifted by a fit to the scale of our DFT code's r²SCAN. Only the shift depends on structures that a learned potential relaxed."]}, "run_times": {"this_property": ["Our DFT code, r²SCAN single point (20 atoms, 36 k-points): 9 s on 4 vCPUs (AMD EPYC).", "Our DFT code, HSE06 single point with band energies (20 atoms, 24 k-points, bands at 1 k-point): 40 s on 16 vCPUs (AMD EPYC).", "Our DFT code, r²SCAN single point with band energies (20 atoms, 90 k-points, bands at 4 k-points): 12 s on 4 vCPUs (AMD EPYC).", "Our DFT code, r²SCAN DFPT Γ-point phonons, permittivity and Born charges with their ground state (20 atoms, 36 k-points, 144-point k-mesh for the field's response in a reduced basis): 3.3 min on 16 vCPUs (AMD EPYC).", "pydefect, finite-size charge corrections, 69 runs: 2 to 6 s each on 4 vCPUs, summing to 3.0 min.", "Its runs, timed or not, include those on the perfect crystal, and any on an element, but not those behind its hull of competing phases."]}}